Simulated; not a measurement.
{"formula": "CeS", "space_group": "Fm-3m", "property": "relaxed structure and ground state", "method": {"name": "PBEsol", "program": "VASP 6.6.1", "in_general": "The crystal is relaxed with density functional theory in VASP, a plane-wave PAW code, using PBEsol, a GGA functional, with spin. DFT starts from a learned potential's guess (PET-MAD or PET-OMat) where that lies near the starting structure, and from the starting structure too where the guess goes far. A few collinear magnetic orders are tried wherever a moment survives, and the relaxation keeps the starting symmetry unless such an order lowers it. All this is at 0 K, for perfectly ordered crystals, without zero-point energy, spin–orbit coupling, a Hubbard U or long-range dispersion forces. VASP gives the energies, forces and stresses, and our own optimiser moves the atoms and the cell, with the stress corrected for the finite cutoff."}, "notes": ["Ce's 4f electrons are in the valence. Functionals often place such levels poorly, and we haven't tested PBEsol on them."], "structure": {"cell": {"a": 5.602}, "sites": [["Ce", "4a", 0, 0, 0], ["S", "4b", 0.5, 0.5, 0.5]], "relaxed_in": "PBEsol", "starting_structure": "a measured one from the Crystallography Open Database", "before_relaxation": {"space_group": "Fm-3m", "cell": {"a": 5.778}, "sites": [["Ce", "4a", 0, 0, 0], ["S", "4b", 0.5, 0.5, 0.5]]}}, "values": {"volume_Å3_per_atom": 21.97, "density_g_per_cm3": 6.51, "formation_energy_eV_per_atom": -2.084, "band_gap_eV": 0.0, "magnetic_order": "none"}, "measured": ["Measured at an unlisted temperature: a = 5.778 Å (Wyckoff, Crystal Structures, volume 1, 1963; COD 9008614). The relaxed volume is 8.9% smaller."], "notes_on_the_results": {"notes": ["Relaxed CeS: space group Fm-3m, 2 atoms in the primitive cell, 21.97 Å³ per atom, 6.51 g/cm³", "Neighbours: Ce has 6 S at 2.80 Å and 12 Ce at 3.96 Å [CeS₆ octahedron]. S has 6 Ce at 2.80 Å.", "Formation energy: −2.084 eV per atom, from fcc Ce (space group Fm-3m) and orthorhombic S₈ (space group Fddd).", "Magnetism: no moments. No lower state came from starting with parallel spins. The first, coarse run had moments, which died in the relaxation.", "Band gap (PBEsol): none, so it is a metal. The density of states at the Fermi level, averaged over about 0.1 eV, is 1.64 per eV per atom."]}, "run_times": {"this_calculation": ["VASP, PBEsol single point, 3 runs (2 atoms, light settings): from 7 s (1,024 k-points) to 11 s (1,024 k-points, spin-polarised) on 16 vCPUs, summing to 26 s.", "The learned potential PET-OMat, finite-difference Hessian to precondition DFT's relaxation, 3 runs (2 atoms): 10 to 12 s each on 4 vCPUs (AMD EPYC), summing to 33 s.", "VASP, PBEsol relaxation, 3 runs (2 atoms): from 39 s (14×14×14 k-mesh, 3 steps) to 51 s (1,024 k-points, spin-polarised, 4 steps) on 16 vCPUs, summing to 2.3 min.", "VASP, PBEsol single point with band energies (2 atoms, 1,024 k-points, bands at 96 k-points): 11 s on 16 vCPUs (AMD EPYC).", "Together these used 49 vCPU-minutes."]}}